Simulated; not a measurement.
{"material": "amorphous SiO₂/largely crystalline HfO₂ with an oxide layer of 50% Ca and 50% Ga", "family": "dipole layers between amorphous silica and largely crystalline hafnia", "design": {"dopant": "Ca", "codopant": "Ga", "share": 50}, "added_cations_1e14_per_cm2": {"Ca": 3.63, "Ga": 3.63}, "method": "Learned potentials made this structure. NEP89 quenched the two films, and PET-MAD relaxed them, and then, with every mass set to 25 u, melted the middle of the stack at 5000 K, held it at 3200 K for 4.5 ps, cooled it to 1400 K in 9 ps and then to 100 K, and relaxed it. r²SCAN at 500 eV (PAW, Γ point, dipole correction) then relaxed it for up to 12 steps, towards 0.12 eV/Å. Atoms tagged 0 stayed where the potentials put them, and those tagged 2 moved as one body. The undoped stacks' and crystalline oxides' values were calculated beforehand in the DFT code, with the same PAW files. A threshold shift is the vacuum step of a blank, which is the same stack with a layer of HfO₂, less this stack's.", "check_against_measurements": "This method missed its check: for six elements, differences between mean shifts were 0.32 V off, where 0.25 was allowed and predicting no change gives 0.44. That supports a large change's direction, and not its size. The other quantities are unchecked. No measured shift was compared for Ca. No measured shift was compared for Ga.", "limits": "There is no silicon channel, gate metal or fixed charge, and the layer was put at the interface by hand. The potentials have no explicit long-range electrostatics. PET-MAD's energies favour large dipoles more than r²SCAN's do, so it probably exaggerates differences between layers. The slab's free faces can set its gap. The melt's height is fixed by an assumed volume for each oxide, which the added thickness mostly repeats.", "note": "This is one small glass. Its step scatters from glass to glass by 0.6 to 1.2 V, depending on the layer, so only the mean of many is a prediction. A state's shares are as the DFT code divides it among the atoms, and another division would give other shares.", "zero_of_the_shifts": "The blank only adds HfO₂ to HfO₂, which should shift nothing, yet its vacuum step lies 0.26 ± 0.05 V from that of the stack with no layer, for an unknown cause. So the zero of these shifts is unsure by about that much, and those from the blank were mostly more negative than the measured ones.", "threshold_shift_of_all_cells_V": {"mean": -0.454, "standard_error": 0.081, "cells": 127, "mean_from_the_stack_with_no_layer": -0.193}, "r2SCAN": {"vacuum_step_hafnia_less_silica_eV": 0.047, "slab_gap_eV": 3.441, "highest_filled_state_shares": {"O": 0.94, "Si": 0.0, "Hf": 0.03, "Ga": 0.0, "Ca": 0.02}, "lowest_empty_state_shares": {"O": 0.6, "Si": 0.3, "Hf": 0.02, "Ga": 0.03, "Ca": 0.05}, "threshold_shift_V": -1.687, "largest_force_left_eV_per_angstrom": 0.165, "dopants": {"Ca": {"effective_coordination_number": 4.65, "oxygen_bond_angstrom": 2.361, "share_of_its_oxygens_on_Si": 0.37, "share_of_its_oxygens_on_Hf": 0.89}, "Ga": {"effective_coordination_number": 4.86, "oxygen_bond_angstrom": 1.914, "share_of_its_oxygens_on_Si": 0.18, "share_of_its_oxygens_on_Hf": 0.82}}, "Si_O_Si_bridges": 43, "oxygens_on_one_Si": 9, "O_O_bonds": 0}, "HSE06_on_that_structure": {"vacuum_step_hafnia_less_silica_eV": -0.021, "slab_gap_eV": 4.44}, "structure_from_the_learned_potentials": {"cell_angstrom": [10.5, 10.5, 28.0], "elements": "O O Si O Si O Si O O O O Si O Si O O Si O O O O O O Si O O O O Si O O O Si Si Si O O Si O O Si O Si O O Si Si O O Si O Si Si O Si Si O O O O O O O O O O O Si O O Si Si O O Hf Hf O O O Hf Hf O O O O Hf Hf O Hf O Hf Hf O O O O O O O Hf Hf O O O O O O O O O Hf Hf O O O Hf Hf O O Hf O Hf O O O O Hf O Hf Hf O Hf Hf O O O O O Hf O Hf O O O Ga O O Ca O O O O Ca O Ga Ca Ga O O O Ga Ca", "tags": "000011001110110101010000001100001000010110110011101011110100011001001010111221221112122122212111212211112111122112121222212221112221122212121221111111111111111111", "positions_angstrom": [[2.664, 7.051, 7.234], [5.564, 3.476, 7.705], [6.219, 0.589, 6.735], [2.446, 10.055, 8.645], [4.186, 4.445, 11.464], [8.637, 0.523, 10.088], [6.163, 3.412, 6.205], [1.375, 8.033, 5.201], [6.905, 9.789, 12.778], [6.594, 6.781, 9.795], [2.801, 1.578, 14.227], [8.824, 4.387, 7.023], [4.92, 5.907, 11.609], [7.484, 3.136, 11.754], [7.292, 1.156, 7.847], [0.258, 5.307, 10.479], [5.41, 6.345, 5.711], [3.999, 7.193, 9.529], [6.736, 7.254, 5.402], [9.16, 7.049, 9.545], [0.376, 8.959, 7.452], [8.032, 5.595, 7.703], [9.531, 3.603, 8.263], [0.558, 3.048, 8.285], [3.46, 4.846, 8.284], [6.916, 9.828, 6.001], [6.657, 2.234, 12.821], [6.151, 0.194, 10.194], [0.179, 8.973, 5.854], [4.008, 6.889, 5.017], [3.392, 2.081, 8.305], [5.607, 4.732, 5.387], [1.242, 4.143, 10.963], [7.649, 8.38, 6.193], [3.836, 6.4, 8.161], [9.908, 4.815, 5.882], [5.872, 1.86, 5.738], [9.872, 0.213, 10.981], [5.21, 6.528, 7.31], [1.06, 7.836, 9.853], [10.045, 3.381, 13.243], [7.77, 8.082, 7.803], [5.224, 7.127, 10.594], [9.788, 7.144, 12.023], [9.162, 8.438, 5.555], [3.307, 0.58, 7.683], [7.818, 6.806, 8.745], [1.691, 3.207, 16.484], [0.942, 3.472, 12.403], [0.934, 4.253, 5.777], [2.66, 4.845, 11.098], [4.21, 3.451, 8.569], [7.251, 1.175, 9.513], [4.539, 0.471, 12.282], [1.099, 9.174, 8.892], [5.736, 10.072, 11.664], [0.987, 2.714, 5.155], [4.622, 3.538, 10.165], [1.383, 4.032, 7.306], [1.86, 5.415, 5.143], [4.829, 0.07, 7.431], [1.119, 2.979, 9.804], [7.228, 2.638, 10.199], [2.594, 0.757, 6.228], [7.766, 3.491, 6.223], [7.752, 3.602, 18.311], [0.278, 0.039, 5.348], [2.464, 6.873, 5.614], [5.225, 8.53, 11.37], [0.528, 1.597, 7.537], [10.384, 6.879, 10.544], [1.073, 1.298, 6.007], [2.47, 8.928, 13.715], [10.261, 0.222, 12.463], [6.03, 3.222, 17.241], [2.511, 8.655, 22.562], [1.041, 8.658, 21.169], [0.492, 10.248, 9.978], [9.012, 8.666, 20.961], [2.513, 1.653, 22.562], [8.769, 8.556, 18.839], [10.122, 10.343, 19.298], [7.454, 1.594, 16.82], [1.366, 10.406, 22.983], [10.13, 2.286, 14.431], [2.512, 5.151, 22.56], [10.429, 3.404, 21.446], [9.571, 4.849, 13.757], [7.766, 5.156, 22.546], [3.81, 6.904, 22.932], [5.175, 6.905, 21.456], [3.623, 1.661, 18.944], [3.809, 10.404, 22.937], [7.718, 6.875, 18.585], [1.494, 7.097, 15.811], [4.562, 6.965, 19.294], [9.012, 1.655, 20.964], [7.658, 7.005, 13.992], [1.044, 5.154, 21.163], [5.173, 10.405, 21.459], [3.854, 5.089, 18.829], [7.648, 10.255, 18.525], [4.992, 10.424, 19.322], [4.805, 1.614, 17.304], [3.758, 8.659, 20.976], [4.46, 9.142, 17.003], [10.025, 8.477, 17.278], [2.563, 3.326, 19.026], [1.973, 8.345, 18.136], [6.288, 8.656, 21.163], [5.176, 3.404, 21.456], [8.831, 5.256, 18.824], [10.197, 3.402, 19.186], [6.29, 1.653, 21.17], [5.097, 3.39, 19.281], [10.431, 6.905, 21.445], [3.734, 8.824, 18.86], [9.063, 6.908, 22.914], [6.62, 10.403, 22.981], [7.765, 8.656, 22.548], [9.016, 5.157, 20.961], [6.383, 8.527, 14.371], [1.365, 3.405, 22.983], [9.061, 10.408, 22.924], [3.762, 1.652, 20.976], [10.28, 1.189, 17.118], [1.235, 1.63, 15.536], [4.897, 4.929, 17.114], [7.767, 1.654, 22.552], [10.427, 10.408, 21.449], [3.81, 3.401, 22.932], [2.835, 8.533, 15.502], [8.882, 1.54, 18.45], [6.29, 5.156, 21.162], [6.62, 3.409, 22.977], [1.368, 6.902, 22.977], [2.386, 0.169, 18.785], [9.06, 3.407, 22.917], [4.812, 1.897, 13.898], [3.762, 5.151, 20.976], [6.096, 10.431, 17.076], [1.044, 1.656, 21.167], [6.622, 6.907, 22.976], [5.662, 3.222, 15.229], [1.076, 3.963, 18.027], [10.224, 6.907, 19.383], [5.679, 0.357, 14.964], [2.262, 0.078, 12.498], [9.041, 2.749, 12.112], [4.299, 3.749, 12.898], [2.03, 5.592, 18.201], [4.704, 7.568, 14.792], [9.805, 6.745, 15.308], [1.71, 10.217, 16.127], [0.844, 6.941, 17.689], [4.656, 5.244, 14.835], [8.463, 5.972, 12.697], [7.4, 4.747, 11.85], [7.291, 9.152, 15.962], [10.059, 5.431, 17.224], [0.85, 9.98, 17.831], [7.935, 1.054, 14.46]]}, "structure_after_r2SCAN": {"cell_angstrom": [10.5, 10.5, 28.0], "elements": "O O Si O Si O Si O O O O Si O Si O O Si O O O O O O Si O O O O Si O O O Si Si Si O O Si O O Si O Si O O Si Si O O Si O Si Si O Si Si O O O O O O O O O O O Si O O Si Si O O Hf Hf O O O Hf Hf O O O O Hf Hf O Hf O Hf Hf O O O O O O O Hf Hf O O O O O O O O O Hf Hf O O O Hf Hf O O Hf O Hf O O O O Hf O Hf Hf O Hf Hf O O O O O Hf O Hf O O O Ga O O Ca O O O O Ca O Ga Ca Ga O O O Ga Ca", "tags": "000011001110110101010000001100001000010110110011101011110100011001001010111221221112122122212111212211112111122112121222212221112221122212121221111111111111111111", "positions_angstrom": [[2.664, 7.051, 7.234], [5.564, 3.476, 7.705], [6.219, 0.589, 6.735], [2.446, 10.055, 8.645], [4.289, 4.42, 11.417], [8.777, 0.512, 9.944], [6.163, 3.412, 6.205], [1.375, 8.033, 5.201], [7.133, 9.614, 12.545], [6.611, 6.755, 9.769], [3.07, 1.514, 13.875], [8.824, 4.387, 7.023], [4.999, 5.891, 11.592], [7.649, 3.102, 11.607], [7.292, 1.156, 7.847], [0.347, 5.311, 10.424], [5.41, 6.345, 5.711], [4.0, 7.171, 9.53], [6.736, 7.254, 5.402], [9.185, 7.036, 9.542], [0.376, 8.959, 7.452], [8.032, 5.595, 7.703], [9.531, 3.603, 8.263], [0.558, 3.048, 8.285], [3.46, 4.846, 8.284], [6.916, 9.828, 6.001], [6.914, 2.067, 12.591], [6.298, 0.104, 10.072], [0.179, 8.973, 5.854], [4.008, 6.889, 5.017], [3.392, 2.081, 8.305], [5.607, 4.732, 5.387], [1.35, 4.165, 10.912], [7.649, 8.38, 6.193], [3.836, 6.4, 8.161], [9.908, 4.815, 5.882], [5.872, 1.86, 5.738], [9.846, 0.136, 11.011], [5.21, 6.528, 7.31], [1.094, 7.792, 9.785], [10.17, 3.419, 13.112], [7.77, 8.082, 7.803], [5.247, 7.11, 10.57], [9.846, 7.13, 12.0], [9.162, 8.438, 5.555], [3.307, 0.58, 7.683], [7.841, 6.805, 8.744], [2.129, 3.133, 16.082], [1.112, 3.531, 12.367], [0.934, 4.253, 5.777], [2.779, 4.843, 11.024], [4.21, 3.451, 8.569], [7.352, 1.154, 9.466], [4.787, 0.464, 12.135], [1.107, 9.167, 8.904], [5.919, 9.992, 11.54], [0.987, 2.714, 5.155], [4.695, 3.501, 10.126], [1.383, 4.032, 7.306], [1.86, 5.415, 5.143], [4.829, 0.07, 7.431], [1.177, 2.984, 9.776], [7.343, 2.643, 10.06], [2.594, 0.757, 6.228], [7.766, 3.491, 6.223], [8.22, 3.554, 17.932], [0.278, 0.039, 5.348], [2.464, 6.873, 5.614], [5.232, 8.532, 11.27], [0.528, 1.597, 7.537], [10.433, 6.865, 10.52], [1.073, 1.298, 6.007], [2.597, 8.884, 13.299], [10.017, 0.13, 12.528], [6.489, 3.181, 16.872], [3.009, 8.612, 22.088], [1.539, 8.615, 20.694], [0.577, 10.166, 10.125], [9.51, 8.624, 20.487], [3.011, 1.61, 22.087], [9.203, 8.524, 18.394], [10.615, 10.279, 18.86], [7.851, 1.521, 16.511], [1.864, 10.364, 22.508], [10.287, 2.289, 14.241], [3.01, 5.108, 22.085], [10.927, 3.362, 20.972], [9.632, 4.849, 13.632], [8.264, 5.114, 22.072], [4.308, 6.861, 22.458], [5.673, 6.863, 20.982], [4.012, 1.643, 18.49], [4.307, 10.362, 22.463], [8.172, 6.83, 18.152], [1.719, 7.034, 15.315], [5.02, 6.927, 18.819], [9.51, 1.613, 20.49], [7.577, 6.88, 13.856], [1.542, 5.111, 20.689], [5.671, 10.363, 20.985], [4.319, 5.069, 18.356], [8.113, 10.252, 18.263], [5.464, 10.372, 18.824], [5.192, 1.599, 16.854], [4.256, 8.617, 20.502], [4.942, 9.068, 16.56], [10.425, 8.461, 16.819], [3.001, 3.313, 18.597], [2.448, 8.284, 17.536], [6.786, 8.614, 20.689], [5.674, 3.362, 20.982], [9.285, 5.219, 18.391], [10.67, 3.366, 18.75], [6.788, 1.611, 20.695], [5.542, 3.337, 18.821], [10.929, 6.863, 20.971], [4.167, 8.762, 18.38], [9.561, 6.866, 22.44], [7.117, 10.361, 22.507], [8.263, 8.614, 22.074], [9.514, 5.115, 20.487], [6.505, 8.612, 14.289], [1.863, 3.363, 22.509], [9.559, 10.366, 22.45], [4.26, 1.61, 20.501], [10.667, 1.164, 16.743], [1.51, 1.611, 15.169], [5.434, 4.926, 16.688], [8.265, 1.612, 22.078], [10.925, 10.366, 20.975], [4.308, 3.358, 22.458], [3.064, 8.447, 15.067], [9.324, 1.53, 18.11], [6.788, 5.114, 20.688], [7.118, 3.366, 22.503], [1.866, 6.86, 22.503], [2.849, 0.082, 18.373], [9.558, 3.364, 22.443], [5.104, 1.834, 13.748], [4.26, 5.109, 20.502], [6.521, 10.416, 16.879], [1.542, 1.614, 20.693], [7.119, 6.865, 22.502], [6.185, 3.17, 14.875], [1.523, 3.962, 17.58], [10.706, 6.883, 18.903], [6.025, 0.228, 14.678], [2.574, 0.083, 12.155], [9.248, 2.835, 11.881], [4.532, 3.687, 12.797], [2.512, 5.573, 17.701], [4.853, 7.536, 14.43], [10.025, 6.906, 14.988], [2.083, 10.217, 15.716], [1.262, 6.875, 17.215], [5.471, 5.316, 14.369], [8.492, 5.933, 12.602], [7.431, 4.692, 11.778], [7.696, 9.086, 15.769], [10.497, 5.368, 16.791], [1.292, 9.93, 17.408], [8.31, 0.912, 14.195]]}, "run_times": ["melt and quench of 2 cells with the learned potential PET-MAD, 64 runs (162 atoms): 1,924 to 5,153 s each on 4 vCPUs (AMD EPYC, Intel Xeon).", "r²SCAN relaxation, 127 runs (162 atoms): 104 to 951 s each on 16 vCPUs (AMD EPYC, Intel Xeon).", "HSE06 single point, 4 runs (162 atoms): 453 to 1,264 s each on 16 vCPUs (AMD EPYC, Intel Xeon)."]}